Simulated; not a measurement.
{"formula": "CaIr2Zn2B", "space_group": "P4/mmm", "property": "orbital make-up of the electronic states", "method": {"name": "r²SCAN, with Löwdin's projections of the states", "program": "our DFT code", "known_error": "In our tests on 61 crystals, our DFT code and VASP agreed within 0.05 eV on a centre and 1 point on a share nine times in ten, but another choice of orbitals often changes a share by 10 to 60% of itself, and typically moves a centre by 0.1 eV, or by 0.3 for an early metal's d and 0.7 for a metal's p."}, "notes": ["Our DFT code projects the states on free atoms' orbitals, made orthogonal by Löwdin's method, and our own script averages over energy, so counts and shares are approximate.", "A shell's centre is the mean energy of the middle 80% of its filled states, over all its element's atoms, and its marks are the means around their 10% and 90% points. Its count includes its share of the bonds, so a formally empty shell has one too.", "In our tests against measurement (in arXiv:1505.05245 and arXiv:2007.11150), r²SCAN put the d states of Zn and Cd 1.6 to 3.2 eV too high.", "Energies are from the Fermi level, and states are counted down to −12 eV, or −17 for Zn 3d and B 2p. A shell may have gaps between its marks, so its centre is a mean and needn't be a level. Weight in a distant band can pull a mark far out, and the centre too.", "Densities of states are of both spins, and are converged to about 5%, except beside narrow peaks and in dips. Those at the Fermi level are averaged over about 0.1 eV, so beside a steep edge they take in its tail.", "The rest of the states lies in shells that aren't named, such as most elements' outer s, or in no orbital, as between the atoms. Most metals' empty p shells aren't projected on, so their neighbours' counts and shares take in part of that weight.", "The empty d shell of Ca is projected on for the shares, and not for the counts.", "The d shell of Ca is wide enough to take in part of the neighbours' states, so its weight at the Fermi level can be too high.", "These states are calculated without spin–orbit coupling, which would split Ir 5d."], "values": {"filled_shells": {"Ir 5d": {"electrons_per_atom": 8.2, "centre_eV": -3.36, "lower_mark_eV": -6.5, "upper_mark_eV": -1.4}, "Zn 3d": {"electrons_per_atom": 10.0, "centre_eV": -7.33, "lower_mark_eV": -7.7, "upper_mark_eV": -6.7}, "B 2p": {"electrons_per_atom": 2.7, "centre_eV": -4.6, "lower_mark_eV": -7.6, "upper_mark_eV": -1.5}}, "states_at_the_fermi_level_per_eV_per_atom": 0.31, "mean_states_per_eV_per_atom_in_ranges_from_the_fermi_level": {"−1.5 to 0 eV": 0.38, "−0.3 to 0 eV": 0.29, "0 to 0.3 eV": 0.33, "0 to 1.5 eV": 0.36}, "shares_at_the_fermi_level_percent": {"Ca 3d": 25, "Ir 5d": 24, "B 2p": 10, "Zn 3d": 1, "the rest": 39}, "states_at_the_fermi_level_per_eV_per_atom_of_its_element": {"Ca 3d": 0.46, "Ir 5d": 0.23, "Zn 3d": 0.008, "B 2p": 0.19}}, "structure": {"cell": {"a": 4.121, "c": 5.612}, "sites": [["Ca", "1a", 0, 0, 0], ["Ir", "2e", 0, 0.5, 0.5], ["Zn", "2h", 0.5, 0.5, 0.2173], ["B", "1b", 0, 0, 0.5]], "relaxed_in": "r²SCAN", "starting_structure": "a calculated one from the Alexandria database"}, "ground_state": {"method": "r²SCAN", "program": "our DFT code", "energy_above_hull_meV_per_atom": 38, "magnetic_order": "none"}, "notes_on_the_results": {"notes": ["Within 1.5 eV of the Fermi level the density of states, per eV and atom and averaged over about 0.1 eV, is highest (0.81) at the lower end of that range. Within 1.5 eV of the Fermi level it is lowest (0.14) at +0.70 eV."]}, "run_times": {"this_property": ["Our DFT code, r²SCAN single point with density of states, 2 runs (6 atoms, 567 k-points, 3,072-point k-mesh for the density of states): 60 to 64 s each on 4 vCPUs (Intel Xeon).", "Of these, the runs added for the analysis of the shells (methods run: r²SCAN) used 4.3 vCPU-minutes.", "Of these, the runs added for the analysis of the Fermi level (methods run: r²SCAN) used 4.0 vCPU-minutes.", "A calculation may also rest on runs that weren't added for it."]}}